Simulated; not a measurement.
{"molecule": "BHI", "what": "The cross section and rate for the ionisation of hydridoiodoboron by electrons, with its polarisability, in the gas", "formula": "HBI", "about": "Each species is calculated as one molecule in vacuum, in its lowest form found. Molecules are chosen to fill series, and some have never been made.", "series": ["The ions of MHI, in the gas", "The ions of BIX, in the gas", "The ions of BHX, in the gas", "The ions of BHₙI, in the gas", "The ions of BH₂₋ₙIₙ, in the gas", "The ions of BHIₙ, in the gas"], "method": {"structure": "The lowest form found of the neutral, a doublet, from starts that the learned potential OrbMol-v2 proposed. It was relaxed in ωB97X-D3(BJ), in PySCF.", "cross_section": "The binary-encounter-Bethe (BEB) model of Kim and Rudd (Phys. Rev. A 50, 3954), a formula with no fitted constant, on the binding and kinetic energies of Hartree–Fock orbitals from PySCF 2.15.1. Those are in def2-TZVP. The level with the largest share (86%) of the orbital that ωB97X-D3(BJ)'s ion lacks is moved to ωB97M-V's vertical ionisation energy, as is any that lies above that, and the others keep Hartree–Fock's energies, which are often too deep. The rates depend strongly on those levels, so they're rougher than the peak. It's the total over all the ions that a collision gives, but leaves out excitation followed by autoionisation. Orbitals of like energies are listed together. Atoms beyond Ne have that basis uncontracted, and SBKJC core potentials, after Huo and Kim (Chem. Phys. Lett. 319, 576). Ionisation from those cores is left out.", "on_G₀W₀'s_levels": "The same sum, on ωB97X-D3(BJ)'s orbitals in that basis, with their binding energies from PySCF's G₀W₀ (density-fitted, by analytic continuation), and with no level moved. Each estimates a band of the photoelectron spectrum, without spin–orbit coupling, though beyond about 20 eV a real band often breaks up into satellites. Levels that DFT puts deeper than 40 eV only keep DFT's energies, and are marked so. A level's make-up is Löwdin's, in the free atoms' orbitals. Each spin has levels of its own, which only roughly stand for the ion's multiplets.", "dipole_and_polarisability": "ωB97M-V without its VV10 term, in PySCF, with all electrons in x2c-TZVPPall and diffuse functions. The polarisability is the electronic part alone, from the dipole in small static fields."}, "checks_against_measurements": ["On 13 measured peak cross sections of main-group molecules (etchants, CO2 and halides of Si, Ga, Ge and Sn), BEB on Hartree–Fock's levels is off by a mean of 1.54 Å² (20.6%), and it misses the limits that were set beforehand (20% in values, 50% in their differences, and 85% of those with the right sign). Its mean signed error is -9.8%, and its largest is 3.71 Å². Its differences between related molecules are 38% off, and 10 of the 11 that are clearly not zero have the right sign. On those 13, BEB on G₀W₀'s levels is off by 22.7%, and misses the limits too. On 7 more (alcohols, oxides of nitrogen and C2H2), which are too few to judge, the two are off by 12.5% and 20.6%, or 16.1% and 19.5% with a rough value for SiMe4.", "The rates, and the cross sections away from the peak, aren't checked.", "On 240 measured photoelectron bands up to 20 eV, of 50 small closed-shell molecules with no metal (matched in order), G₀W₀ is off by a mean of 0.24 eV (1.6%) and at most 1.0 eV, which passes the limit of 3% that was set beforehand. On 58 measured first bands of closed shells, many with heavy atoms, G₀W₀ is off by a mean of 0.15 eV (1.3%) and at most 0.5 eV, which passes the limit of 3% that was set beforehand. Radicals' aren't checked.", "On 16 measured polarisabilities (of hydrides, halides, three metallocenes and OsO4), ωB97M-V is off by a mean of 0.31 Å³ (3.6%), which passes the limit of 6% that was set beforehand, as do its trends. It had no case like this one, so this counts as unchecked."], "vertical_ionisation_energy_eV": {"ωB97M-V": 8.19, "PBE0-D3(BJ)": 8.36, "r²SCAN-D4": 8.4, "B2GP-PLYP-D3(BJ)": 8.19, "CCSD(T)": 8.14}, "Hartree–Fock_orbitals_[binding_eV,kinetic_eV,electrons]": [[9.0, 19.4, 1, "moved to the ionisation energy"], [10.5, 13.1, 1], [10.8, 12.7, 2], [11.5, 15.7, 1], [13.0, 17.6, 1], [13.8, 18.3, 1], [17.2, 21.7, 1], [18.4, 22.8, 1], [25.2, 11.7, 2], [209.0, 296.9, 2]], "BEB_cross_section_Å²": {"10 eV": 0.262, "12 eV": 0.89, "15 eV": 2.28, "20 eV": 4.23, "30 eV": 6.46, "50 eV": 7.71, "70 eV": 7.61, "100 eV": 6.97, "200 eV": 5.07, "500 eV": 2.78, "1000 eV": 1.64}, "its_peak": {"eV": 56, "Å²": 7.75}, "BEB_rate_coefficient_for_Maxwellian_electrons_m³_per_s": {"kT = 2 eV": {"value": 4.6e-16, "with_the_methods'_highest_and_lowest_ionisation_energies": [4.3e-16, 4.7e-16]}, "kT = 3 eV": {"value": 3e-15, "with_the_methods'_highest_and_lowest_ionisation_energies": [2.9e-15, 3.1e-15]}, "kT = 5 eV": {"value": 1.6e-14, "with_the_methods'_highest_and_lowest_ionisation_energies": [1.6e-14, 1.6e-14]}, "kT = 10 eV": {"value": 6.9e-14, "with_the_methods'_highest_and_lowest_ionisation_energies": [6.8e-14, 6.9e-14]}}, "on_G₀W₀'s_levels": {"G₀W₀_levels_[binding_eV,kinetic_eV,electrons,make-up]": [[8.5, 21.2, 1, "46% B 2p, 33% I 5p"], [10.5, 13.5, 1, "90% I 5p"], [10.9, 13.0, 2, "88% I 5p"], [11.1, 14.8, 1, "73% I 5p, 21% B 2p"], [12.8, 17.9, 1, "51% I 5p, 25% B 2p"], [13.2, 18.2, 1, "45% I 5p, 28% B 2p"], [16.2, 22.6, 1, "35% B 2s, 32% H 1s"], [16.9, 23.4, 1, "40% B 2s, 29% H 1s"], [22.1, 11.8, 2, "76% I 5s"], [188.5, 296.5, 2, "100% B 1s", "DFT's"]], "BEB_cross_section_Å²": {"10 eV": 0.191, "12 eV": 0.824, "15 eV": 2.26, "20 eV": 4.29, "30 eV": 6.67, "50 eV": 7.97, "70 eV": 7.86, "100 eV": 7.2, "200 eV": 5.23, "500 eV": 2.87, "1000 eV": 1.69}, "its_peak": {"eV": 56, "Å²": 8.01}, "BEB_rate_coefficient_for_Maxwellian_electrons_m³_per_s": {"kT = 2 eV": 4.2e-16, "kT = 3 eV": 2.9e-15, "kT = 5 eV": 1.6e-14, "kT = 10 eV": 7e-14}, "agreement": "Its first level, at 8.48 eV, is 3% above ωB97M-V's vertical ionisation energy without its spin–orbit shift. Its peak is 3% above that on Hartree–Fock's levels, and its rate at kT = 3 eV is 4% below theirs."}, "in_ωB97M-V": {"dipole_moment_D": 0.5, "mean_polarisability_Å³": 7.8}, "atoms_in_ωB97X-D3(BJ)_Å": "B 0.000 0.000 0.000; H 0.879 -0.786 -0.175; I -0.454 0.883 1.819", "run_times": ["ωB97X-D3(BJ) relaxations of a neutral species, with its vibrations, and its single points in four functionals and with spin–orbit coupling, and its ions at that structure, its Hartree–Fock orbitals and its dipole in small fields, in PySCF (3 atoms): 105 s on 4 vCPUs (AMD EPYC).", "ωB97X-D3(BJ) single points of a neutral and its cation, with the neutral's Hartree–Fock orbitals and G0W0 levels, in PySCF (3 atoms): 13 s on 4 vCPUs (AMD EPYC)."]}